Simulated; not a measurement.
{"formula": "Cu8Ga3", "space_group": "C2/m", "property": "optical response and colour of a metal", "method": {"name": "r²SCAN", "program": "dft", "known_error": "In our tests on 21 metals, its reflectance near 633 nm missed the measured one by 4 percentage points in the median, but by 19 to 28 in copper, TiN and AuAl₂, and in an earlier test by 38 in VN."}, "notes": ["The spectrum is that of independent particles, without local fields or spin–orbit coupling. The free electrons' damping isn't calculated, but taken as 0.1 eV. The transitions between bands are smeared by 0.1 eV, and their lifetimes, which would smooth peaks and dips, are left out.", "A reflectance is a flat surface's at normal incidence, and the colour is that of its mirror reflection in daylight. They and ε are means over polarisations. The film is free-standing and has that mean ε, and the sunlight is AM1.5G. The sphere is far smaller than the wavelength, and a value for a range is a mean over photon energy.", "r²SCAN puts the filled d bands of Cu too high, so any transitions from them begin too low, in a true metal by some tenths of an eV.", "The lowest plasmon is taken as the first energy at which ε₁ rises through zero with an ε₂ under 2, or under 5 if that zero is sharp. The strongest peak of energy loss can lie far higher. Over 8 eV ε₁ often grazes zero, so the plasmon can be many eV wide, and another zero could have counted. Its energy hasn't been tested against measurement."], "values": {"unscreened_plasma_energy_of_free_electrons_eV": 8.25, "least_unscreened_plasma_energy_over_polarisations_eV": 7.71, "polarisation_of_plasmon_and_onset": "in the direction in which the crystal conducts best", "lowest_plasmon_eV": 15.52, "interband_onset_eV": null, "reflectance_percent": {"450 nm": 56, "550 nm": 66, "633 nm": 73, "650 nm": 74}, "permittivity_at_633_nm": {"ε1": -13, "ε2": 11}, "interband_ε2": {"0.5 eV": 50, "0.75 eV": 23, "1 eV": 12, "1.25 eV": 7.6, "1.5 eV": 7.7, "2 eV": 10, "3 eV": 9.6, "5 eV": 8.0}, "plasmonic_quality_−ε1/ε2_at_633_nm": 1.2, "colour_CIELAB": {"L*": 85, "a*": 1, "b*": 9, "C*": 9}, "sunlight_absorbed_by_an_opaque_piece_percent": 21, "daylight_through_a_10_nm_film_percent": 34, "width_of_hyperbolic_range_eV": 0.0, "absorption_of_a_small_sphere_in_water_um2_per_um3": {"400 to 700 nm": 22, "700 to 1350 nm": 2.0}, "mean_interband_ε2_from_800_to_2500_nm": 16}, "structure": {"cell": {"a": 8.184, "b": 3.643, "c": 9.334, "beta": 104.82}, "sites": [["Cu", "4i", 0.179, 0, 0.2719], ["Cu", "4i", 0.2753, 0, 0.9116], ["Cu", "4i", 0.3659, 0, 0.5469], ["Cu", "4i", 0.4535, 0, 0.1821], ["Ga", "2a", 0, 0, 0], ["Ga", "4i", 0.0992, 0, 0.6421]], "relaxed_in": "r²SCAN", "starting_structure": "a calculated one from the Alexandria database"}, "ground_state": {"method": "r²SCAN", "program": "dft", "energy_above_hull_meV_per_atom": 14, "magnetic_order": "none"}, "notes_on_the_results": {"notes": ["The free electrons' plasma energy is 8.25 eV (8.7 along b, 8.3 at 29° from a and 7.7 at 44° from c). The plasmon is given for light polarised in the direction in which the crystal conducts best. That polarisation's ε₁ first rises through zero at 4.58 eV, but with an ε₂ of 6.0 that is too damped to count as a plasmon. The lowest zero that is sharp, or has little loss, is the plasmon at 15.52 eV.", "Up to 8 eV, the mean ε₂ of the transitions between bands has local peaks of 10 at 2.0 eV and 8.1 at 5.1 eV. For light polarised in the direction in which the crystal conducts best, the ε₂ of the transitions between bands is already over 1 at 0.3 eV, the lowest energy that is looked at, so no onset is given. A clear window, in which it stays under 1 just above the plasmon, is looked for only where the plasmon lies under 5 eV.", "Between 0.5 and 5 eV, a small sphere of it in water absorbs with its most prominent peak at 4.16 eV, where its cross-section for each volume is 71 μm² per μm³ and ε is −2.1 + 5.7i for the polarisation that absorbs most. The sphere's plasmon needs ε₁ near −3.5 and a small ε₂.", "From 4.55 eV to 4.91 eV, ε₁ is negative for one polarisation and positive for another. But to count as hyperbolic it has to be larger in size than ε₂ in both, and no such range is 0.05 eV wide. Within that stretch it comes nearest at 4.72 eV, where ε is −0.48 + 6.7i nearly perpendicular to the bc plane and 0.36 + 6.8i along b."]}, "run_times": {"this_property": ["r²SCAN single point with independent-particle optics (11 atoms, 480 k-points, 240-point k-mesh for the optics, 142 bands, k·p interpolation between the k-points): 75 s on 16 vCPUs (AMD EPYC)."]}}